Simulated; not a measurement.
{"formula": "Cs2CdBr4", "space_group": "P2_1/c", "property": "Bader charges", "method": {"name": "r²SCAN+rVV10, with Bader's analysis of the density", "program": "our DFT code", "known_error": "In our tests on over 100 crystals, our DFT code's and VASP's mean charges of an element differed by 0.01 e in the median, and by about 0.3 e at most, in perchlorates, where our DFT code's match a calculation with all the electrons."}, "notes": ["A Bader charge is not an oxidation state: in a salt it's usually smaller, and in an alloy it also counts how the atoms share the space.", "Our own script averages the atoms' charges, and gives any maximum of the density on a bond between two like atoms of a non-metal or metalloid to those atoms.", "The remaining notes are on the crystal's structure and ground state.", "The gap of a halide in r²SCAN+rVV10 is typically 25 to 35% too narrow, by our tests."], "caution": "The crystal's structure or ground state is in some doubt; see the notes after the results.", "values": {"mean_charges_e": {"Cs": 0.86, "Cd": 0.98, "Br": -0.67}, "mean_basin_volumes_Å3": {"Cs": 39.9, "Cd": 20.7, "Br": 43.2}}, "structure": {"cell": {"a": 7.709, "b": 10.191, "c": 15.811, "beta": 117.85}, "sites": [["Cs", "4e", 0.0537, 0.0114, 0.3263], ["Cs", "4e", 0.3762, 0.1152, 0.1088], ["Cd", "4e", 0.3315, 0.7202, 0.0741], ["Br", "4e", 0.1167, 0.6683, 0.4097], ["Br", "4e", 0.2219, 0.6896, 0.6952], ["Br", "4e", 0.3278, 0.0324, 0.5842], ["Br", "4e", 0.3201, 0.1817, 0.8682]], "relaxed_in": "r²SCAN+rVV10", "starting_structure": "a calculated one from the Materials Project"}, "ground_state": {"method": "r²SCAN+rVV10", "program": "our DFT code", "energy_above_hull_meV_per_atom": 21, "magnetic_order": "none"}, "notes_on_the_results": {"notes": ["The remaining notes are on the crystal's structure and ground state.", "Another structure of this formula, one built by analogy with a form of Cs₂CdCl₄, in space group I4/mmm, lies 15 meV per atom below the crystal."]}, "run_times": {"this_property": ["Our DFT code, r²SCAN+rVV10 single point with Bader charges (28 atoms, 40 k-points): 76 s on 16 vCPUs (Intel Xeon)."]}}